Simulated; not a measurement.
{"formula": "CaGd2O4", "space_group": "Fd-3m", "property": "Mössbauer parameters", "of": {"nucleus": "155Gd"}, "method": {"name": "r²SCAN", "program": "dft", "known_error": "In our tests its isomer shifts missed 17 measured ones by 0.02 mm/s on average, of a range of 0.7."}, "notes": ["The parameters are for atoms at rest. Velocities are for the γ ray of 86.5 keV. The coupling is eQVzz, for the ground level's tabulated quadrupole moment Q of +1270 mb (Stone, IAEA, INDC(NDS)-0833, 2021).", "The isomer shift is against a source in SmPd₃, from the density at the nucleus by a straight line that is fitted to the measured shifts of 17 sites. Thirteen of those sites are in closely related silicides, and none is in an oxide. In our tests on three metals, Vzz was 0.4 to 1.6 times the measured one.", "Spin–orbit coupling is left out, which can move the gradients at and beside Gd. In our tests it moved some heavy elements' by next to nothing, and Bi's in Bi₂Se₃ by over half.", "The gradients are those of the magnetic state, whose order, uneven filling of the orbitals or slight distortion can give a site a gradient or an asymmetry that the structure's symmetry forbids.", "The remaining notes are on the crystal's structure and ground state.", "The gap in r²SCAN is typically 20 to 30% too narrow, by our tests.", "r²SCAN can choose the wrong magnetic order, or give one to a crystal that really has none."], "structure": {"origin_choice": 2, "cell": {"a": 9.734}, "sites": [["Ca", "8a", 0.125, 0.125, 0.125], ["Gd", "16d", 0.5, 0.5, 0.5], ["O", "32e", 0.262, 0.262, 0.262]], "relaxed_in": "r²SCAN", "starting_structure": "a calculated one from the Materials Project"}, "values": {"sites": {"Gd": {"isomer_shift_mm_per_s": 0.48, "quadrupole_coupling_mm_per_s": -4.78, "Vzz_1e21_V_per_m2": -10.9, "asymmetry": 0.0, "Vzz_axis": "along ⟨111⟩"}}}, "ground_state": {"method": "r²SCAN", "program": "dft", "energy_above_hull_meV_per_atom": 78, "magnetic_order": "antiferromagnetic"}, "notes_on_the_results": {"notes": ["No hyperfine field is given, since in our tests at Eu and Gd its contact part was 3 to 8 times the whole measured field."]}, "run_times": {"this_property": ["r²SCAN single point with electric field gradients (14 atoms, 6×6×6 k-mesh, spin-polarised): 29 s on 16 vCPUs (AMD EPYC)."]}}